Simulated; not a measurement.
{"formula": "CdCr2O4", "space_group": "Fd-3m", "property": "the optical frequencies, with the atoms that move in each", "method": {"name": "lattice dynamics at Γ, starting from the crystal as relaxed in HSE06", "program": "our DFT code", "run_in": "HSE06", "as_run": ["Our DFT code calculated the vibrations at Γ by perturbation theory in HSE06, for the relaxed crystal, in its magnetic order and averaged over that order's domains. The force constants come from a coarser k-mesh than usual, on which soft polar vibrations come out too soft."], "in_general": "The harmonic frequencies at the zone centre of the primitive cell are calculated in the ground state's own method and magnetic order, for a metal or an insulator. They leave out the longitudinal shift, anharmonicity and the rest of the zone, so they can't show that a crystal is stable. Against 15 or more crystals' measurements, r²SCAN's and HSE06's highest frequency was typically 2 or 3% off, more if soft. Our DFT code gives the force constants, or VASP the forces on displaced atoms, from which our own scripts take them. The scripts impose the crystal's symmetry and the acoustic sum rule, and find the modes."}, "notes": ["Our DFT code calculated the vibrations at Γ by perturbation theory in HSE06, for the relaxed crystal, in its magnetic order and averaged over that order's domains. The force constants come from a coarser k-mesh than usual, on which soft polar vibrations come out too soft."], "structure": {"origin_choice": 2, "cell": {"a": 8.598}, "sites": [["Cd", "8a", 0.125, 0.125, 0.125], ["Cr", "16d", 0.5, 0.5, 0.5], ["O", "32e", 0.2686, 0.2686, 0.2686]], "relaxed_in": "HSE06", "starting_structure": "a measured one from the Crystallography Open Database"}, "values": {"lowest_optical_vibration_at_Γ_in_cm⁻¹": 135, "highest_vibration_at_Γ_without_the_longitudinal_shift_in_cm⁻¹": 704}, "notes_on_the_results": {"notes": ["Optical vibrations at Γ in cm⁻¹, each with the element that has the largest share of its kinetic energy: 135 (×3, 97% Cd), 155 (×3, 53% Cd), 208 (×3, 75% Cr), 311 (×2, 100% Cr), 369 (×3, 84% Cr), 404 (×3, 100% O), 420 (×3, 75% O), 446 (×2, 100% O), 458 (×3, 68% O), 468 (99% Cr), 470 (×2, 100% O), 499 (×3, 98% O), 602 (×3, 84% O), 605 (×3, 99% O), 670 (99% O), 704 (100% O). In a polar crystal these are the transverse frequencies.", "Each element's frequency in cm⁻¹, if one of its atoms moved in every primitive cell, all in step, with the other atoms held, as a root mean square over sites and directions: Cd 162, Cr 339 and O 496. The root mean square of all the frequencies at Γ, with the three acoustic ones as zero, is 421 cm⁻¹."]}, "run_times": {"this_calculation": ["Our DFT code, HSE06 DFPT Γ-point phonons with their ground state (28 atoms, 18 k-points, spin-polarised): 59 min on 32 vCPUs (AMD EPYC)."]}}